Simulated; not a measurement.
{"formula": "LaRuIn", "space_group": "C2/m", "property": "orbital make-up of the electronic states", "method": {"name": "r²SCAN, with Löwdin's projections of the states", "program": "our DFT code", "known_error": "In our tests on 61 crystals, our DFT code and VASP agreed within 0.05 eV on a centre and 1 point on a share nine times in ten, but another choice of orbitals often changes a share by 10 to 60% of itself, and typically moves a centre by 0.1 eV, or by 0.3 for an early metal's d and 0.7 for a metal's p."}, "notes": ["Our DFT code projects the states on free atoms' orbitals, made orthogonal by Löwdin's method, and our own script averages over energy, so counts and shares are approximate.", "A shell's centre is the mean energy of the middle 80% of its filled states, over all its element's atoms, and its marks are the means around their 10% and 90% points. Its count includes its share of the bonds, so a formally empty shell has one too.", "Energies are from the Fermi level, and states are counted down to −12 eV, or −17 for La 5d, In 5s and In 5p. A shell may have gaps between its marks, so its centre is a mean and needn't be a level. Weight in a distant band can pull a mark far out, and the centre too.", "Densities of states are of both spins, and are converged to about 5%, except beside narrow peaks and in dips. Those at the Fermi level are averaged over about 0.1 eV, so beside a steep edge they take in its tail.", "The rest of the states lies in shells that aren't named, such as most elements' outer s, or in no orbital, as between the atoms. Most metals' empty p shells aren't projected on, so their neighbours' counts and shares take in part of that weight.", "The d shell of La is wide enough to take in part of the neighbours' states, so its weight in the filled states and at the Fermi level can be too high.", "The f shell of La is empty in the free atom, so its count is mixed in from other states, and its weight in the filled states and at the Fermi level depends much on the projection.", "These states are calculated without spin–orbit coupling, which would split In 5p."], "values": {"filled_shells": {"La 5d": {"electrons_per_atom": 2.2, "centre_eV": -2.15, "lower_mark_eV": -4.9, "upper_mark_eV": -0.6}, "La 4f": {"electrons_per_atom": 0.3, "centre_eV": -1.42, "lower_mark_eV": -2.7, "upper_mark_eV": -0.3}, "Ru 4d": {"electrons_per_atom": 7.4, "centre_eV": -1.89, "lower_mark_eV": -3.1, "upper_mark_eV": -0.6}, "In 5s": {"electrons_per_atom": 1.1, "centre_eV": -5.8, "lower_mark_eV": -6.9, "upper_mark_eV": -2.9}, "In 5p": {"electrons_per_atom": 2.0, "centre_eV": -2.22, "lower_mark_eV": -6.7, "upper_mark_eV": -0.4}}, "states_at_the_fermi_level_per_eV_per_atom": 0.63, "mean_states_per_eV_per_atom_in_ranges_from_the_fermi_level": {"−1.5 to 0 eV": 0.94, "−0.3 to 0 eV": 0.81, "0 to 0.3 eV": 0.56, "0 to 1.5 eV": 0.44}, "shares_at_the_fermi_level_percent": {"Ru 4d": 40, "In 5p": 29, "La 5d": 17, "La 4f": 4, "In 5s": 2, "the rest": 7}, "states_at_the_fermi_level_per_eV_per_atom_of_its_element": {"La 5d": 0.33, "La 4f": 0.084, "Ru 4d": 0.76, "In 5s": 0.036, "In 5p": 0.55}}, "structure": {"cell": {"a": 12.051, "b": 4.93, "c": 5.038, "beta": 106.7}, "sites": [["La", "4i", 0.1314, 0, 0.3388], ["Ru", "4i", 0.192, 0, 0.8443], ["In", "4i", 0.4148, 0, 0.1878]], "relaxed_in": "r²SCAN", "starting_structure": "a calculated one from the Alexandria database"}, "ground_state": {"method": "r²SCAN", "program": "our DFT code", "energy_above_hull_meV_per_atom": 9, "magnetic_order": "none"}, "notes_on_the_results": {"notes": ["Within 1.5 eV of the Fermi level the density of states, per eV and atom and averaged over about 0.1 eV, is highest (1.29) at the lower end of that range. Within 1.5 eV of the Fermi level it is lowest (0.27) at +1.35 eV."]}, "run_times": {"this_property": ["Our DFT code, r²SCAN single point with density of states (6 atoms, 8×8×8 k-mesh, 3,150-point k-mesh for the density of states): 39 s on 16 vCPUs (AMD EPYC)."]}}